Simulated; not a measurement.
{"formula": "LiCa2RuO6", "space_group": "P2_1/c", "property": "magnetic ground state among collinear orders", "method": {"name": "r²SCAN", "program": "dft", "known_error": "On oxides and halides that come out as metals without a U in our tests, it told rightly whether a magnet has a net moment or is an antiferromagnet in 25 of 44, and gave moments to 32 of 38 that have no magnetic order. Its competing phases and elements may have used any of our builds. Put on one zero, their energies agreed within 0.13 meV per atom in nine of ten, but about one magnetic run in fifty ended in another state."}, "notes": ["The moments are spins alone, and a site's is that within a sphere whose radius is about 0.4 of its atom's shortest bond. That holds only a third to three quarters of a 4d or 5d ion's spin.", "A label such as O1 counts that element's sites, in the structure's order.", "The polarisation is averaged over about 0.1 eV.", "Without a U, r²SCAN can turn an insulating oxide or halide with moments into a metal.", "r²SCAN can give a metal moments that are too large, or that the real one lacks, and can choose the wrong order."], "caution": "Some of these results are doubtful; see the notes after them.", "structure": {"cell": {"a": 5.326, "b": 5.583, "c": 9.183, "beta": 124.89}, "sites": [["Li", "2a", 0, 0, 0], ["Ca", "4e", 0.2312, 0.0666, 0.7467], ["Ru", "2d", 0.5, 0, 0.5], ["O", "4e", 0.1662, 0.186, 0.4557], ["O", "4e", 0.2715, 0.7185, 0.4514], ["O", "4e", 0.3494, 0.0247, 0.2594]], "relaxed_in": "r²SCAN", "starting_structure": "a calculated one from the Alexandria database"}, "values": {"magnetic_order": "ferromagnetic", "kind_of_order_is_decided_in_this_method": true, "net_moment_μB_per_formula_unit": 1.0, "magnetisation_T": 0.1, "site_moments_μB": {"Ru": 0.56, "O1": 0.04, "O3": 0.05}, "spin_polarisation_at_fermi_level_percent": 100, "whole_band_gap_of_the_insulating_spin_eV": 1.15, "list_of_orders": [{"order": "parallel spins", "energy_meV_per_magnetic_atom": 0}, {"order": "spins opposed in half of the Ru–Ru pairs at 5.33 Å, half at 5.37 Å and none at 5.58 Å", "energy_meV_per_magnetic_atom": 12.7}, {"order": "spins opposed in none of the Ru–Ru pairs at 5.33 Å, half at 5.37 Å and none at 5.58 Å", "energy_meV_per_magnetic_atom": 17.9}, {"order": "spins opposed in all of the Ru–Ru pairs at 5.33 Å, all at 5.37 Å and none at 5.58 Å", "energy_meV_per_magnetic_atom": 21}]}, "ground_state": {"method": "r²SCAN", "program": "dft", "energy_above_hull_meV_per_atom": 43}, "notes_on_the_results": {"notes": ["By their coarse meshes of k-points, the list's energies can be several meV off.", "This is the lowest state found from ten collinear starts. The list's distances and energies, per Ru, are from rougher runs with fewer k-points, on the structure relaxed from parallel spins. With the two compared states relaxed and with the full k-points, the best other state of short period (spins opposed in all of the pairs at 5.33 Å, all at 5.37 Å and none at 5.58 Å) lies 19.1 meV per Ru higher. An order that turns over less often, as with two layers up and two down, or unevenly, as with one spin in four, lies closer to parallel spins, at +11.6 meV per Ru with the full k-points, but isn't counted as the best other state. At least one more order whose period is longer than the shortest in its direction lies closer too, and isn't counted either. The list leaves out further states, from +26 up.", "It is a half-metal, with its gap in the minority spin.", "The ground state leaves out spin–orbit coupling, which is strong on Ru, and can change or remove the moments, and with them the order and any gap."]}}